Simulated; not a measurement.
{"formula": "Ag4ZnF7", "space_group": "C2/m", "property": "orbital make-up of the electronic states", "method": {"name": "r²SCAN, with Löwdin's projections of the states", "program": "our DFT code", "known_error": "In our tests on 61 crystals, our DFT code and VASP agreed within 0.05 eV on a centre and 1 point on a share nine times in ten, but another choice of orbitals often changes a share by 10 to 60% of itself, and typically moves a centre by 0.1 eV, or by 0.3 for an early metal's d and 0.7 for a metal's p."}, "notes": ["Our DFT code projects the states on free atoms' orbitals, made orthogonal by Löwdin's method, and our own script averages over energy, so counts and shares are approximate.", "A shell's centre is the mean energy of the middle 80% of its filled states, over all its element's atoms, and its marks are the means around their 10% and 90% points. Its count includes its share of the bonds, so a formally empty shell has one too.", "What a shell has below the lowest energy that is counted, as in the 2s bands of N, O and F, is left out, so its count can be short.", "In our tests against measurement (in arXiv:1505.05245 and arXiv:2007.11150), r²SCAN put the d states of Zn and Cd 1.6 to 3.2 eV too high.", "Energies are from the Fermi level, and states are counted down to −12 eV, or −17 for Zn 3d. A shell may have gaps between its marks, so its centre is a mean and needn't be a level. Weight in a distant band can pull a mark far out, and the centre too.", "Densities of states are of both spins, and are converged to about 5%, except beside narrow peaks and in dips. Those at the Fermi level are averaged over about 0.1 eV, so beside a steep edge they take in its tail.", "The rest of the states lies in shells that aren't named, such as most elements' outer s, or in no orbital, as between the atoms. Most metals' empty p shells aren't projected on, so their neighbours' counts and shares take in part of that weight.", "The remaining notes are on the crystal's structure and ground state.", "Without a U, r²SCAN can turn an insulating oxide or halide with moments into a metal.", "r²SCAN can give a metal moments that are too large, or that the real one lacks, and can choose the wrong order."], "caution": "The crystal's structure or ground state is in some doubt; see the notes after the results.", "structure": {"cell": {"a": 16.028, "b": 3.807, "c": 5.441, "beta": 105.18}, "sites": [["Ag", "4i", 0.3088, 0, 0.8334], ["Ag", "4i", 0.4113, 0, 0.3988], ["Zn", "2a", 0, 0, 0], ["F", "2b", 0, 0.5, 0], ["F", "4i", 0.0701, 0, 0.3663], ["F", "4i", 0.1183, 0, -0.0924], ["F", "4i", 0.2636, 0, 0.3033]], "relaxed_in": "r²SCAN", "starting_structure": "a calculated one from the Alexandria database"}, "values": {"filled_shells": {"Ag 4d": {"electrons_per_atom": 9.7, "centre_eV": -1.73, "lower_mark_eV": -3.9, "upper_mark_eV": -0.6}, "Zn 3d": {"electrons_per_atom": 9.9, "centre_eV": -3.91, "lower_mark_eV": -5.6, "upper_mark_eV": -1.8}, "F 2p": {"electrons_per_atom": 5.7, "centre_eV": -3.74, "lower_mark_eV": -5.5, "upper_mark_eV": -1.2}}, "states_at_the_fermi_level_per_eV_per_atom": 0.39, "mean_states_per_eV_per_atom_in_ranges_from_the_fermi_level": {"−1.5 to 0 eV": 1.22, "−0.3 to 0 eV": 0.56, "0 to 0.3 eV": 0.27, "0 to 1.5 eV": 0.057}, "shares_at_the_fermi_level_percent": {"Ag 4d": 68, "F 2p": 31, "the rest": 1}, "states_at_the_fermi_level_per_eV_per_atom_of_its_element": {"Ag 4d": 0.8, "Zn 3d": 0.02, "F 2p": 0.21}}, "ground_state": {"method": "r²SCAN", "program": "our DFT code", "energy_above_hull_meV_per_atom": 47, "magnetic_order": "ferromagnetic", "kind_of_order_is_decided_in_this_method": false}, "notes_on_the_results": {"notes": ["Within 1.5 eV of the Fermi level the density of states, per eV and atom and averaged over about 0.1 eV, is highest (2.77) at the lower end of that range. Unaveraged, it is under 0.002, as in a gap or a very light band, from about +0.38 to +1.48 eV.", "The remaining notes are on the crystal's structure and ground state.", "The crystal's relaxation moved far from the starting structure.", "The magnetic order is undecided, since the lowest states are too close to rank with confidence.", "The ground state's Fermi level lies about 0.3 eV below a gap of about 1.1 eV, with 1 hole between them for every 12 atoms."]}, "run_times": {"this_property": ["Our DFT code, r²SCAN single point with density of states (12 atoms, 700 k-points, 4,212-point k-mesh for the density of states, spin-polarised): 2.8 min on 16 vCPUs (AMD EPYC)."]}}